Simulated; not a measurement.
{"formula": "Ce2NpHfN6", "space_group": "P2_1/c", "property": "effective masses", "method": {"name": "r²SCAN without spin–orbit coupling or phonons, as the bare bands' conductivity masses, averaged over each edge's carriers at 300 K", "program": "The DFT code and BoltzTraP2 26.3.1"}, "notes": ["A carrier's mass is the harmonic mean over directions.", "The distance to the next band is the least at one k-point, among the states within 0.1 eV of the edge.", "The moments are held in their order, which a real crystal may have lost at 300 K. Another order, even of nearly the same energy, can halve or double a heavy mass.", "Values are capped at 50 mₑ. A heavier mass is only rough, and the interpolation's noise can make it far too light.", "In reality an actinide's 5f bands are much changed by spin–orbit coupling and by correlation, which are left out, so the figures for any edge that is made of them are only a rough guide.", "The remaining notes are on the crystal's structure and ground state.", "A partly filled 5f shell has several states in r²SCAN, and a calculation can end in one that is up to 0.1 eV per atom above the lowest, with another gap and another ranking of the magnetic orders.", "The ground state's moments on neptunium are the spins alone, without the orbital moments that spin–orbit coupling brings. The real moments on neptunium, and their order, may be quite different, or they may vanish.", "r²SCAN puts the filled 5f levels of neptunium too high and the empty ones too low, so the real gap may be much wider than r²SCAN's.", "With spin–orbit coupling a gap in r²SCAN is usually too narrow, so it needn't be nearer the real one than the gap without.", "r²SCAN can choose the wrong magnetic order, or give one to a crystal that really has none."], "caution": "Some of these results are doubtful; see the notes after them.", "values": {"electron_mass_mₑ": 46, "electron_masses_by_direction_mₑ": {"along b": 34, "at 15° from the normal to the bc plane": 49, "at 15° from c": "over 50"}, "electron_density_of_states_mass_mₑ": 20, "effective_density_of_conduction_states_at_300_K_per_cm3": 2.2e+21, "distance_to_the_next_conduction_band_of_its_spin_eV": 0.0, "hole_mass_mₑ": "over 50", "hole_masses_by_direction_mₑ": {"at 17° from the normal to the ab plane": 45, "at 17° from a": "over 50", "along b": "over 50"}, "hole_density_of_states_mass_mₑ": 25, "effective_density_of_valence_states_at_300_K_per_cm3": 3.1e+21, "distance_to_the_next_valence_band_of_its_spin_eV": 0.0}, "structure": {"cell": {"a": 5.714, "b": 5.821, "c": 10.02, "beta": 124.51}, "sites": [["Ce", "4e", 0.2388, 0.0435, 0.7474], ["Np", "2a", 0, 0, 0], ["Hf", "2d", 0.5, 0, 0.5], ["N", "4e", 0.1308, 0.1974, 0.4362], ["N", "4e", 0.2375, 0.6901, 0.439], ["N", "4e", 0.3718, 0.0435, 0.2505]], "relaxed_in": "r²SCAN", "starting_structure": "a calculated one from the Alexandria database"}, "ground_state": {"method": "r²SCAN", "program": "dft", "energy_above_hull_meV_per_atom": 22, "magnetic_order": "antiferromagnetic"}, "notes_on_the_results": {"notes": ["Electrons: 33.7 mₑ along b, 49.4 at 15° from the normal to the bc plane and 68 at 15° from c, with a harmonic mean of 46.4. Their density-of-states mass, with all bands and valleys, is 19.6 mₑ. At the edge's own wavevector, the next band of its spin lies 0.05 eV higher. Among the states within 0.1 eV of the edge, that vertical distance falls to zero.", "Holes: 45.3 mₑ at 17° from the normal to the ab plane, 83 at 17° from a and 85 along b, with a harmonic mean of 65. Their density-of-states mass, with all bands and valleys, is 24.6 mₑ. At the edge's own wavevector, the next band of its spin lies 0.04 eV lower. Among the states within 0.1 eV of the edge, that vertical distance falls to zero.", "The gap of these bands, 0.99 eV, is well under HSE06's, 2.05, so their edges may be other states than the real ones, or have other shapes.", "The conduction band may be cerium's 4f, which r²SCAN misplaces.", "The magnetic cell is twice as large as the crystal's primitive cell. That folds the bands, so the next band can be the same one, brought from another wavevector.", "The remaining notes are on the crystal's structure and ground state.", "The ground state's band edges weren't searched for again with spin–orbit coupling, so its gap with that may be too wide."], "on_the_method": {"known_error": "We have no test on magnets or on bands as narrow as its electrons' and holes', whose masses depend strongly on the functional, and whose real carriers often hop as small polarons."}}, "run_times": {"this_property": ["r²SCAN single point with band energies, 11 runs (40 atoms, 80 k-points, spin-polarised): from 4.1 min (bands at 31 k-points) to 18 min (bands at 160 k-points) on 16 vCPUs (Intel Xeon), summing to 98 min.", "BoltzTraP2, band interpolation and Boltzmann transport (40 atoms, 112 bands, 510 irreducible k-points): 61 s on 4 vCPUs (AMD EPYC).", "Together these used 26 vCPU-hours."]}}